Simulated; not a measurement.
{"formula": "Ag2GeO3", "space_group": "P2_12_12_1", "property": "surface energy and band edges", "of": {"face": "(0 1 1)", "termination": "half a plane of Ag, with Ag at 0.45 Å beneath it as cut"}, "method": {"name": "r²SCAN on a slab, with HSE06 for the band edges that are marked so", "program": "dft", "known_error": "In our tests on ten faces, ionisation energies were on average 0.4 eV off in HSE06 and 0.8 in r²SCAN, and up to 1.1 and 1.7 too low (MgO), and seven faces' affinities 0.3 and 0.4 eV off on average, and up to 0.9 and 1.2; the surface energy is untested."}, "notes": ["The cut leaves half of one plane on each side, and a face that ends in a whole plane can have very different values.", "The cut breaks 13.6 Ag–O (2.14 to 2.50 Å) and 3.4 Ag–Ag (2.91 Å) bonds per nm², besides 3.4 Ag–O (2.66 Å) contacts, for the two new faces together.", "The Ag–Ag pairs were taken for bonds by their distances alone. Here those atoms are at most weakly bonded to each other, so those pairs are better read as contacts.", "The slab is bare and stoichiometric. A learned potential (PET-OMat) chose its cut and starting positions, from which r²SCAN relaxed it, with its middle held. A reconstruction may have been missed.", "The remaining notes are on the crystal's structure and ground state.", "r²SCAN puts Cu's and Ag's filled d levels too high, so such a compound's gap is typically 0.8 to 1.5 eV too narrow, and can close."], "caution": "Some of these results are doubtful; see the notes after them.", "structure": {"cell": {"a": 4.655, "b": 6.985, "c": 10.569}, "sites": [["Ag", "4a", 0.0174, 0.1039, 0.2729], ["Ag", "4a", 0.0905, 0.1292, 0.6245], ["Ge", "4a", 0.019, 0.6319, 0.5646], ["O", "4a", 0.1516, 0.9154, 0.959], ["O", "4a", 0.1945, 0.6436, 0.7107], ["O", "4a", 0.2279, 0.3282, 0.9404]], "relaxed_in": "r²SCAN", "starting_structure": "a calculated one from the Materials Project", "slab": {"atoms": 72, "thickness_A": 17.5, "surface_cell": {"a": 4.65, "b": 12.67, "gamma": 90.0}}}, "values": {"surface_energy_J_per_m2": 0.68, "ionisation_energy_eV": 5.6, "electron_affinity_eV": 5.17, "ionisation_energy_hse06_eV": 6.22, "electron_affinity_hse06_eV": 4.91, "gap_at_face_eV": 0.43, "tensile_surface_stress_averaged_over_directions_N_per_m": -0.9, "outer_atoms_move_out_from_slab_middle_A": {"Ag": -0.71}}, "ground_state": {"method": "r²SCAN", "program": "dft", "energy_above_hull_meV_per_atom": 15, "magnetic_order": "none"}, "notes_on_the_results": {"notes": ["Relaxing moves Ag atoms by up to 1.1 Å, so the values are of a face that has rearranged, and may no longer end as it was cut.", "The surface stress isn't converged with thickness: a thinner slab gives -0.6 N/m.", "Another cut of this face gives 0.69 J/m²."]}, "run_times": {"this_property": ["The learned potential PET-OMat, first guess at the structure, which DFT may not use (24 atoms): 12 s on 4 vCPUs (AMD EPYC).", "The learned potential PET-OMat, screening and relaxations of candidate slabs, 3 runs (at most 128 atoms): from 1.7 min (1 face) to 19 min (17 faces) on 16 vCPUs (AMD EPYC), summing to 24 min.", "r²SCAN relaxation in a fixed cell, 10 runs (cell with vacuum): from 34 s (48 atoms, 15 k-points, 5 steps) to 96 s (72 atoms, 10 k-points, 7 steps) on 16 vCPUs (AMD EPYC), summing to 11 min.", "r²SCAN single point, 16 runs: from 16 s (24 atoms, 126 k-points) to 74 s (72 atoms, 21 k-points, cell with vacuum) on 16 vCPUs (AMD EPYC), summing to 10 min.", "r²SCAN single point, 2 runs (24 atoms): 29 s (12 k-points, cell with vacuum) and 38 s (105 k-points) on 4 vCPUs (AMD EPYC).", "r²SCAN single point with band energies, 5 runs (cell with vacuum): from 71 s (48 atoms, 35 k-points, bands at 22 k-points) to 2.4 min (72 atoms, 21 k-points, bands at 18 k-points) on 16 vCPUs (AMD EPYC), summing to 10 min.", "r²SCAN single point with band energies (24 atoms, 64 k-points, bands at 1 k-point): 29 s on 4 vCPUs (AMD EPYC).", "HSE06 single point with band energies (24 atoms, 64 k-points, bands at 1 k-point): 1.9 min on 32 vCPUs (Intel Xeon).", "HSE06 single point, 5 runs (cell with vacuum): from 9.0 min (24 atoms, 12 k-points) to 2.6 h (48 atoms, 8 k-points) on 16 vCPUs, summing to 6.1 h.", "Together these used 113 vCPU-hours.", "These runs were for 5 cuts of its faces together."]}}